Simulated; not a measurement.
{"material": "amorphous Ho₀.₆Al₀.₄O₁.₅ on GaN", "family": "amorphous insulators on GaN and silicon carbide", "design": {"channel": "GaN", "host": "Ho", "guest": "Al", "share": 0.4, "nitrogen": 0}, "what": "one periodic stack of amorphous Ho₀.₆Al₀.₄O₁.₅ and GaN(0001), with two interfaces", "formula": "Al18Ga120Ho26H18N120O75", "method": "Quenched from the melt with the learned potential PET-MAD, and partly relaxed in r²SCAN (our DFT code) with the channel's inner planes held. The barriers use this stack's line-up, HSE06 edges for the channel, and dielectric-dependent PBE0 edges for the vibrating glass. The channel is two mirrored halves, whose backs are capped with hydrogen and face each other across a gap.", "check_against_measurements": {"summary": "Barriers for holes were compared with 18 photoemission values from three groups, mostly of simple oxides on GaN. A change of insulator within one group's values was 0.63 eV off, against 1.03 eV for predicting no change, but among the metal oxides alone it was hardly better than predicting no change. Barriers for electrons failed the same check (1.6 eV off, no better than no change), and oxynitrides, the interface's own dipole and the other properties are unchecked.", "properties": {"barrier for holes": {"bar": "missed, with an error in a change of 0.63 eV, where 0.5 was allowed and predicting no change gives 1.03", "least_change_taken_as_resolved": "0.65 eV"}}, "failed": {"barrier for electrons": "an error in a change of 1.63 eV, against a bar of 0.50 and 1.60 for predicting no change"}}, "known_limit": "Against 12 measured cases on GaN and SiC, ten of this method's conduction edges were within about 0.8 eV, as often high as low. MgO's was about 3 eV too low, and that of an oxide of Al and Ti 1.5 eV too high. So a change in the barrier for electrons between insulators was no better than predicting none. Where our DFT code holds a lanthanide's 4f shell in the core, it uses pslibrary's PAW files with an added f projector. That projector was set by agreement with VASP, so a repeat in VASP isn't wholly independent.", "caveats": ["The learned potential treated Ho as Y. DFT has Ho with its 4f shell in the core, so the edges leave out any 4f levels.", "By our own rule, a cell is partly crystallised if its cations' strongest Bragg peak is over half a perfect crystal's. Glassy ones have 0.15 to 0.4 of it, and some lie between.", "The hybrid's gaps of these glasses can miss those of real films by about 2 eV either way. Silica's is 9.9 eV against a measured 8.9 (Afanas'ev and Stesmans, 2000), and MgO's barriers on GaN are 2.3 eV for holes and 0.1 for electrons, against a measured 1.2 and 2.8 (Supardan and colleagues, 2019)."], "quench_ps": 13.8, "partly_crystallised": false, "strongest_bragg_peak_of_the_cations": 0.192, "barriers_ev": {"electrons": 1.907, "holes": 1.077}, "r2scan_gap_at_one_k_point_ev": 2.316, "largest_force_left_ev_angstrom": 0.071, "structure_from_learned_potential": {"lattice_angstrom": [[9.567, 5.524, 0.0], [-9.567, 5.524, 0.0], [0.0, 0.0, 45.521]], "sites_fractional": [["Ga", 0.008, 0.5081, 0.6183], ["Ga", 0.1666, 0.8339, 0.6112], ["Ga", 0.0113, 0.0057, 0.617], ["Ga", 0.1661, 0.3365, 0.6187], ["Ga", 0.3379, 0.6696, 0.615], ["Ga", 0.3388, 0.1756, 0.6159], ["Ga", 0.5009, 0.5072, 0.6171], ["Ga", 0.6739, 0.8397, 0.6171], ["Ga", 0.4997, 0.0028, 0.6082], ["Ga", 0.6719, 0.3467, 0.6161], ["Ga", 0.8343, 0.6698, 0.6166], ["Ga", 0.8311, 0.1675, 0.6197], ["N", 0.1709, 0.6669, 0.6005], ["N", 0.3354, 0.0072, 0.6006], ["N", 0.1722, 0.174, 0.6025], ["N", 0.3326, 0.5008, 0.6025], ["N", 0.5057, 0.8384, 0.6017], ["N", 0.5036, 0.3416, 0.6018], ["N", 0.6675, 0.6715, 0.602], ["N", 0.8414, 0.008, 0.6037], ["N", 0.6677, 0.1731, 0.6034], ["N", 0.8416, 0.5062, 0.6027], ["N", 0.9991, 0.835, 0.6011], ["N", 0.997, 0.3346, 0.6044], ["Ga", 0.1665, 0.6649, 0.5585], ["Ga", 0.3325, 0.0015, 0.5576], ["Ga", 0.167, 0.1679, 0.5597], ["Ga", 0.333, 0.4989, 0.5597], ["Ga", 0.5008, 0.8318, 0.5583], ["Ga", 0.5004, 0.3348, 0.5593], ["Ga", 0.6665, 0.6668, 0.5595], ["Ga", 0.8348, 0.0015, 0.5603], ["Ga", 0.6697, 0.1699, 0.559], ["Ga", 0.8356, 0.5017, 0.5597], ["Ga", 0.9982, 0.8333, 0.5587], ["Ga", 0.9999, 0.3337, 0.5607], ["N", 0.0, 0.5, 0.5452], ["N", 0.1667, 0.8333, 0.5452], ["N", 0.0, 0.0, 0.5452], ["N", 0.1667, 0.3333, 0.5452], ["N", 0.3333, 0.6667, 0.5452], ["N", 0.3333, 0.1667, 0.5452], ["N", 0.5, 0.5, 0.5452], ["N", 0.6667, 0.8333, 0.5452], ["N", 0.5, 0.0, 0.5452], ["N", 0.6667, 0.3333, 0.5452], ["N", 0.8333, 0.6667, 0.5452], ["N", 0.8333, 0.1667, 0.5452], ["Ga", 0.0, 0.5, 0.5023], ["Ga", 0.1667, 0.8333, 0.5023], ["Ga", 0.0, 0.0, 0.5023], ["Ga", 0.1667, 0.3333, 0.5023], ["Ga", 0.3333, 0.6667, 0.5023], ["Ga", 0.3333, 0.1667, 0.5023], ["Ga", 0.5, 0.5, 0.5023], ["Ga", 0.6667, 0.8333, 0.5023], ["Ga", 0.5, 0.0, 0.5023], ["Ga", 0.6667, 0.3333, 0.5023], ["Ga", 0.8333, 0.6667, 0.5023], ["Ga", 0.8333, 0.1667, 0.5023], ["N", 0.1667, 0.6667, 0.4882], ["N", 0.3333, 1.0, 0.4882], ["N", 0.1667, 0.1667, 0.4882], ["N", 0.3333, 0.5, 0.4882], ["N", 0.5, 0.8333, 0.4882], ["N", 0.5, 0.3333, 0.4882], ["N", 0.6667, 0.6667, 0.4882], ["N", 0.8333, 1.0, 0.4882], ["N", 0.6667, 0.1667, 0.4882], ["N", 0.8333, 0.5, 0.4882], ["N", 0.0, 0.8333, 0.4882], ["N", 1.0, 0.3333, 0.4882], ["Ga", 0.1667, 0.6667, 0.4452], ["Ga", 0.3333, 1.0, 0.4452], ["Ga", 0.1667, 0.1667, 0.4452], ["Ga", 0.3333, 0.5, 0.4452], ["Ga", 0.5, 0.8333, 0.4452], ["Ga", 0.5, 0.3333, 0.4452], ["Ga", 0.6667, 0.6667, 0.4452], ["Ga", 0.8333, 1.0, 0.4452], ["Ga", 0.6667, 0.1667, 0.4452], ["Ga", 0.8333, 0.5, 0.4452], ["Ga", 0.0, 0.8333, 0.4452], ["Ga", 1.0, 0.3333, 0.4452], ["N", 0.0, 0.5, 0.4311], ["N", 0.1667, 0.8333, 0.4311], ["N", 0.0, 0.0, 0.4311], ["N", 0.1667, 0.3333, 0.4311], ["N", 0.3333, 0.6667, 0.4311], ["N", 0.3333, 0.1667, 0.4311], ["N", 0.5, 0.5, 0.4311], ["N", 0.6667, 0.8333, 0.4311], ["N", 0.5, 0.0, 0.4311], ["N", 0.6667, 0.3333, 0.4311], ["N", 0.8333, 0.6667, 0.4311], ["N", 0.8333, 0.1667, 0.4311], ["Ga", 0.0, 0.5, 0.3881], ["Ga", 0.1667, 0.8333, 0.3881], ["Ga", 0.0, 0.0, 0.3881], ["Ga", 0.1667, 0.3333, 0.3881], ["Ga", 0.3333, 0.6667, 0.3881], ["Ga", 0.3333, 0.1667, 0.3881], ["Ga", 0.5, 0.5, 0.3881], ["Ga", 0.6667, 0.8333, 0.3881], ["Ga", 0.5, 0.0, 0.3881], ["Ga", 0.6667, 0.3333, 0.3881], ["Ga", 0.8333, 0.6667, 0.3881], ["Ga", 0.8333, 0.1667, 0.3881], ["N", 0.1667, 0.6667, 0.3741], ["N", 0.3333, 1.0, 0.3741], ["N", 0.1667, 0.1667, 0.3741], ["N", 0.3333, 0.5, 0.3741], ["N", 0.5, 0.8333, 0.3741], ["N", 0.5, 0.3333, 0.3741], ["N", 0.6667, 0.6667, 0.3741], ["N", 0.8333, 1.0, 0.3741], ["N", 0.6667, 0.1667, 0.3741], ["N", 0.8333, 0.5, 0.3741], ["N", 0.0, 0.8333, 0.3741], ["N", 1.0, 0.3333, 0.3741], ["H", 0.3333, 1.0, 0.3517], ["H", 0.1667, 0.1667, 0.3517], ["H", 0.3333, 0.5, 0.3517], ["H", 0.5, 0.8333, 0.3517], ["H", 0.6667, 0.6667, 0.3517], ["H", 0.6667, 0.1667, 0.3517], ["H", 0.8333, 0.5, 0.3517], ["H", 0.0, 0.8333, 0.3517], ["H", 1.0, 0.3333, 0.3517], ["Ga", 0.0081, 0.5028, 0.9978], ["Ga", 0.1644, 0.8346, 0.0004], ["Ga", 0.9967, 0.9991, 0.9989], ["Ga", 0.1712, 0.3382, 0.9992], ["Ga", 0.3353, 0.6687, 0.0011], ["Ga", 0.3305, 0.1626, 0.9992], ["Ga", 0.5004, 0.5017, 0.0012], ["Ga", 0.6698, 0.8366, 0.0032], ["Ga", 0.4957, 0.9993, 0.0004], ["Ga", 0.6636, 0.3317, 0.001], ["Ga", 0.8363, 0.6646, 0.0012], ["Ga", 0.8324, 0.1675, 0.9998], ["N", 0.1684, 0.6695, 0.0138], ["N", 0.3303, 0.9999, 0.0151], ["N", 0.1652, 0.1666, 0.0126], ["N", 0.3359, 0.5025, 0.0149], ["N", 0.5019, 0.8353, 0.0147], ["N", 0.4956, 0.3328, 0.0137], ["N", 0.6681, 0.6657, 0.0145], ["N", 0.8354, 0.0027, 0.0152], ["N", 0.6636, 0.1654, 0.0141], ["N", 0.8368, 0.4979, 0.0135], ["N", 0.9975, 0.8339, 0.0144], ["N", 0.0026, 0.335, 0.0131], ["Ga", 0.1664, 0.6669, 0.0568], ["Ga", 0.3329, 0.0002, 0.0573], ["Ga", 0.1665, 0.1666, 0.0562], ["Ga", 0.3334, 0.5, 0.0574], ["Ga", 0.4999, 0.8338, 0.0574], ["Ga", 0.4989, 0.3327, 0.057], ["Ga", 0.6669, 0.6662, 0.0575], ["Ga", 0.8346, 0.0011, 0.0575], ["Ga", 0.6663, 0.166, 0.0569], ["Ga", 0.8346, 0.4996, 0.0567], ["Ga", 1.0, 0.8341, 0.0571], ["Ga", 0.0006, 0.3339, 0.0563], ["N", 0.0, 0.5, 0.0711], ["N", 0.1667, 0.8333, 0.0711], ["N", 0.0, 0.0, 0.0711], ["N", 0.1667, 0.3333, 0.0711], ["N", 0.3333, 0.6667, 0.0711], ["N", 0.3333, 0.1667, 0.0711], ["N", 0.5, 0.5, 0.0711], ["N", 0.6667, 0.8333, 0.0711], ["N", 0.5, 0.0, 0.0711], ["N", 0.6667, 0.3333, 0.0711], ["N", 0.8333, 0.6667, 0.0711], ["N", 0.8333, 0.1667, 0.0711], ["Ga", 0.0, 0.5, 0.1141], ["Ga", 0.1667, 0.8333, 0.1141], ["Ga", 0.0, 0.0, 0.1141], ["Ga", 0.1667, 0.3333, 0.1141], ["Ga", 0.3333, 0.6667, 0.1141], ["Ga", 0.3333, 0.1667, 0.1141], ["Ga", 0.5, 0.5, 0.1141], ["Ga", 0.6667, 0.8333, 0.1141], ["Ga", 0.5, 0.0, 0.1141], ["Ga", 0.6667, 0.3333, 0.1141], ["Ga", 0.8333, 0.6667, 0.1141], ["Ga", 0.8333, 0.1667, 0.1141], ["N", 0.1667, 0.6667, 0.1282], ["N", 0.3333, 1.0, 0.1282], ["N", 0.1667, 0.1667, 0.1282], ["N", 0.3333, 0.5, 0.1282], ["N", 0.5, 0.8333, 0.1282], ["N", 0.5, 0.3333, 0.1282], ["N", 0.6667, 0.6667, 0.1282], ["N", 0.8333, 1.0, 0.1282], ["N", 0.6667, 0.1667, 0.1282], ["N", 0.8333, 0.5, 0.1282], ["N", 0.0, 0.8333, 0.1282], ["N", 1.0, 0.3333, 0.1282], ["Ga", 0.1667, 0.6667, 0.1712], ["Ga", 0.3333, 1.0, 0.1712], ["Ga", 0.1667, 0.1667, 0.1712], ["Ga", 0.3333, 0.5, 0.1712], ["Ga", 0.5, 0.8333, 0.1712], ["Ga", 0.5, 0.3333, 0.1712], ["Ga", 0.6667, 0.6667, 0.1712], ["Ga", 0.8333, 1.0, 0.1712], ["Ga", 0.6667, 0.1667, 0.1712], ["Ga", 0.8333, 0.5, 0.1712], ["Ga", 0.0, 0.8333, 0.1712], ["Ga", 1.0, 0.3333, 0.1712], ["N", 0.0, 0.5, 0.1852], ["N", 0.1667, 0.8333, 0.1852], ["N", 0.0, 0.0, 0.1852], ["N", 0.1667, 0.3333, 0.1852], ["N", 0.3333, 0.6667, 0.1852], ["N", 0.3333, 0.1667, 0.1852], ["N", 0.5, 0.5, 0.1852], ["N", 0.6667, 0.8333, 0.1852], ["N", 0.5, 0.0, 0.1852], ["N", 0.6667, 0.3333, 0.1852], ["N", 0.8333, 0.6667, 0.1852], ["N", 0.8333, 0.1667, 0.1852], ["Ga", 0.0, 0.5, 0.2282], ["Ga", 0.1667, 0.8333, 0.2282], ["Ga", 0.0, 0.0, 0.2282], ["Ga", 0.1667, 0.3333, 0.2282], ["Ga", 0.3333, 0.6667, 0.2282], ["Ga", 0.3333, 0.1667, 0.2282], ["Ga", 0.5, 0.5, 0.2282], ["Ga", 0.6667, 0.8333, 0.2282], ["Ga", 0.5, 0.0, 0.2282], ["Ga", 0.6667, 0.3333, 0.2282], ["Ga", 0.8333, 0.6667, 0.2282], ["Ga", 0.8333, 0.1667, 0.2282], ["N", 0.1667, 0.6667, 0.2423], ["N", 0.3333, 1.0, 0.2423], ["N", 0.1667, 0.1667, 0.2423], ["N", 0.3333, 0.5, 0.2423], ["N", 0.5, 0.8333, 0.2423], ["N", 0.5, 0.3333, 0.2423], ["N", 0.6667, 0.6667, 0.2423], ["N", 0.8333, 1.0, 0.2423], ["N", 0.6667, 0.1667, 0.2423], ["N", 0.8333, 0.5, 0.2423], ["N", 0.0, 0.8333, 0.2423], ["N", 1.0, 0.3333, 0.2423], ["H", 0.3333, 1.0, 0.2647], ["H", 0.1667, 0.1667, 0.2647], ["H", 0.3333, 0.5, 0.2647], ["H", 0.5, 0.8333, 0.2647], ["H", 0.6667, 0.6667, 0.2647], ["H", 0.6667, 0.1667, 0.2647], ["H", 0.8333, 0.5, 0.2647], ["H", 0.0, 0.8333, 0.2647], ["H", 1.0, 0.3333, 0.2647], ["O", 0.6512, 0.4483, 0.8134], ["Ho", 0.8618, 0.8633, 0.6816], ["O", 0.8193, 0.1473, 0.9605], ["O", 0.5259, 0.154, 0.83], ["O", 0.9359, 0.9281, 0.7849], ["O", 0.1949, 0.8744, 0.8372], ["O", 0.2169, 0.3662, 0.9596], ["O", 0.5364, 0.3786, 0.7004], ["O", 0.0467, 0.4886, 0.7272], ["O", 0.2079, 0.1211, 0.7926], ["O", 0.4989, 0.1342, 0.9039], ["O", 0.4415, 0.9593, 0.9617], ["O", 0.6853, 0.6773, 0.7029], ["Al", 0.3, 0.9724, 0.9406], ["Ho", 0.6208, 0.6444, 0.8182], ["Ho", 0.3361, 0.0426, 0.8685], ["O", 0.016, 0.8251, 0.7133], ["O", 0.8074, 0.2098, 0.7174], ["Ho", 0.7879, 0.0607, 0.7502], ["O", 0.603, 0.0083, 0.7753], ["O", 0.7474, 0.7419, 0.9119], ["Ho", 0.1647, 0.6024, 0.915], ["O", 0.4059, 0.6555, 0.9115], ["O", 0.9745, 0.9966, 0.9578], ["Ho", 0.2028, 0.9709, 0.6842], ["Ho", 0.2983, 0.3869, 0.8654], ["Al", 0.0811, 0.3862, 0.7533], ["Ho", 0.8002, 0.4569, 0.7798], ["O", 0.8115, 0.6642, 0.6564], ["O", 0.5613, 0.601, 0.8662], ["O", 0.2611, 0.7927, 0.7018], ["Al", 0.967, 0.3682, 0.8198], ["Al", 0.3615, 0.5119, 0.9392], ["O", 0.6645, 0.377, 0.656], ["Al", 0.5564, 0.3707, 0.7388], ["O", 0.3044, 0.6884, 0.8135], ["O", 0.1924, 0.8303, 0.65], ["Ho", 0.4654, 0.0168, 0.743], ["O", 0.2558, 0.4967, 0.7685], ["Al", 0.6563, 0.5402, 0.676], ["O", 0.6598, 0.8438, 0.8337], ["Ho", 0.1013, 0.7041, 0.7359], ["O", 0.1183, 0.3845, 0.9], ["Al", 0.642, 0.1039, 0.9043], ["O", 0.7259, 0.5117, 0.7428], ["O", 0.3938, 0.5521, 0.7161], ["Ho", 0.4301, 0.2757, 0.8018], ["Al", 0.2721, 0.5229, 0.8067], ["O", 0.3281, 0.1409, 0.9582], ["Ho", 0.8051, 0.743, 0.7478], ["O", 0.4068, 0.2679, 0.8568], ["Ho", 0.4898, 0.3041, 0.9292], ["Ho", 0.3073, 0.3491, 0.6919], ["O", 0.0046, 0.2091, 0.7701], ["Ho", 0.0252, 0.1253, 0.8143], ["O", 0.9697, 0.6277, 0.9053], ["O", 0.3489, 0.6882, 0.6553], ["O", 0.3972, 0.4745, 0.8174], ["O", 0.9095, 0.0651, 0.9104], ["Al", 0.7073, 0.6152, 0.8843], ["O", 0.3069, 0.8366, 0.9178], ["O", 0.3496, 0.374, 0.9133], ["O", 0.5325, 0.1131, 0.6914], ["Ho", 0.9947, 0.3462, 0.6885], ["Al", 0.4402, 0.823, 0.938], ["O", 0.9751, 0.4206, 0.7835], ["Al", 0.6857, 0.0979, 0.6909], ["O", 0.3611, 0.1787, 0.6564], ["O", 0.667, 0.4544, 0.9005], ["O", 0.1208, 0.2963, 0.7209], ["O", 0.1557, 0.3331, 0.6588], ["O", 0.8351, 0.6467, 0.8574], ["Al", 0.5211, 0.2481, 0.6754], ["O", 0.8896, 0.436, 0.8446], ["O", 0.1329, 0.3936, 0.828], ["Ho", 0.8308, 0.4431, 0.9343], ["O", 0.5205, 0.5324, 0.9575], ["Al", 0.2053, 0.6989, 0.6684], ["O", 0.3509, 0.6627, 0.9607], ["O", 0.0246, 0.5156, 0.9573], ["O", 0.5527, 0.2358, 0.7602], ["O", 0.0509, 0.5373, 0.659], ["Ho", 0.1114, 0.8829, 0.7952], ["Al", 0.964, 0.6, 0.8658], ["Ho", 0.514, 0.7332, 0.6891], ["O", 0.4289, 0.8811, 0.8586], ["O", 0.4263, 0.3834, 0.7579], ["Al", 0.8035, 0.0014, 0.9426], ["O", 0.6481, 0.3372, 0.9611], ["Al", 0.2681, 0.7625, 0.8427], ["O", 0.8623, 0.1855, 0.8257], ["Ho", 0.5757, 0.8131, 0.8786], ["O", 0.5014, 0.5198, 0.6578], ["O", 0.952, 0.6829, 0.7743], ["Ho", 0.9928, 0.8297, 0.928], ["Ho", 0.649, 0.3409, 0.8562], ["O", 0.7868, 0.2769, 0.9037], ["O", 0.6063, 0.9415, 0.7128], ["O", 0.6833, 0.8582, 0.6569], ["Ho", 0.1048, 0.1057, 0.7447], ["O", 0.6914, 0.0575, 0.8714], ["O", 0.6142, 0.9449, 0.9224], ["Ho", 0.6164, 0.0147, 0.8241], ["O", 0.1953, 0.0106, 0.9108], ["O", 0.145, 0.8495, 0.9605], ["Al", 0.4252, 0.5411, 0.7535], ["O", 0.2685, 0.1468, 0.7137], ["Ho", 0.9273, 0.2155, 0.8775], ["Al", 0.6836, 0.6824, 0.9479], ["O", 0.5896, 0.6706, 0.7691], ["O", 0.6895, 0.8335, 0.9621], ["O", 0.102, 0.1744, 0.8602], ["O", 0.1396, 0.6388, 0.866], ["O", 0.0472, 0.9944, 0.6562], ["O", 0.2539, 0.895, 0.7609], ["Ho", 0.1314, 0.1893, 0.9268], ["O", 0.8839, 0.9633, 0.7259], ["O", 0.8042, 0.1697, 0.6602], ["O", 0.8234, 0.6601, 0.9598]]}, "structure_after_r2scan": {"lattice_angstrom": [[9.567, 5.524, 0.0], [-9.567, 5.524, 0.0], [0.0, 0.0, 45.521]], "sites_fractional": [["Ga", 0.0075, 0.5049, 0.6186], ["Ga", 0.1661, 0.8309, 0.6119], ["Ga", 0.0097, 0.0016, 0.6179], ["Ga", 0.1652, 0.3332, 0.6192], ["Ga", 0.3374, 0.6672, 0.6156], ["Ga", 0.3376, 0.1723, 0.6165], ["Ga", 0.4997, 0.5037, 0.6177], ["Ga", 0.6734, 0.8363, 0.6177], ["Ga", 0.4989, 0.0004, 0.6088], ["Ga", 0.6704, 0.3429, 0.6165], ["Ga", 0.8328, 0.666, 0.6172], ["Ga", 0.8298, 0.1642, 0.6196], ["N", 0.1706, 0.6643, 0.6007], ["N", 0.3342, 0.0043, 0.6009], ["N", 0.1706, 0.1702, 0.603], ["N", 0.332, 0.4984, 0.6029], ["N", 0.5053, 0.836, 0.6021], ["N", 0.5024, 0.3386, 0.6021], ["N", 0.6666, 0.668, 0.6023], ["N", 0.8404, 0.0045, 0.6039], ["N", 0.6669, 0.1706, 0.6033], ["N", 0.8404, 0.5029, 0.603], ["N", 0.9982, 0.8316, 0.6016], ["N", 0.9966, 0.3319, 0.6045], ["Ga", 0.1665, 0.6647, 0.5587], ["Ga", 0.3324, 0.0014, 0.558], ["Ga", 0.1667, 0.1675, 0.5601], ["Ga", 0.3329, 0.4986, 0.56], ["Ga", 0.5009, 0.8316, 0.5587], ["Ga", 0.5002, 0.3346, 0.5596], ["Ga", 0.6664, 0.6664, 0.5598], ["Ga", 0.8349, 0.001, 0.5606], ["Ga", 0.6693, 0.1696, 0.5592], ["Ga", 0.8354, 0.5013, 0.56], ["Ga", 0.998, 0.833, 0.5592], ["Ga", 0.9999, 0.3334, 0.5609], ["N", 0.0, 0.5, 0.5452], ["N", 0.1667, 0.8333, 0.5452], ["N", 0.0, 0.0, 0.5452], ["N", 0.1667, 0.3333, 0.5452], ["N", 0.3333, 0.6667, 0.5452], ["N", 0.3333, 0.1667, 0.5452], ["N", 0.5, 0.5, 0.5452], ["N", 0.6667, 0.8333, 0.5452], ["N", 0.5, 0.0, 0.5452], ["N", 0.6667, 0.3333, 0.5452], ["N", 0.8333, 0.6667, 0.5452], ["N", 0.8333, 0.1667, 0.5452], ["Ga", 0.0, 0.5, 0.5023], ["Ga", 0.1667, 0.8333, 0.5023], ["Ga", 0.0, 0.0, 0.5023], ["Ga", 0.1667, 0.3333, 0.5023], ["Ga", 0.3333, 0.6667, 0.5023], ["Ga", 0.3333, 0.1667, 0.5023], ["Ga", 0.5, 0.5, 0.5023], ["Ga", 0.6667, 0.8333, 0.5023], ["Ga", 0.5, 0.0, 0.5023], ["Ga", 0.6667, 0.3333, 0.5023], ["Ga", 0.8333, 0.6667, 0.5023], ["Ga", 0.8333, 0.1667, 0.5023], ["N", 0.1667, 0.6667, 0.4882], ["N", 0.3333, 1.0, 0.4882], ["N", 0.1667, 0.1667, 0.4882], ["N", 0.3333, 0.5, 0.4882], ["N", 0.5, 0.8333, 0.4882], ["N", 0.5, 0.3333, 0.4882], ["N", 0.6667, 0.6667, 0.4882], ["N", 0.8333, 1.0, 0.4882], ["N", 0.6667, 0.1667, 0.4882], ["N", 0.8333, 0.5, 0.4882], ["N", 0.0, 0.8333, 0.4882], ["N", 1.0, 0.3333, 0.4882], ["Ga", 0.1667, 0.6667, 0.4452], ["Ga", 0.3333, 1.0, 0.4452], ["Ga", 0.1667, 0.1667, 0.4452], ["Ga", 0.3333, 0.5, 0.4452], ["Ga", 0.5, 0.8333, 0.4452], ["Ga", 0.5, 0.3333, 0.4452], ["Ga", 0.6667, 0.6667, 0.4452], ["Ga", 0.8333, 1.0, 0.4452], ["Ga", 0.6667, 0.1667, 0.4452], ["Ga", 0.8333, 0.5, 0.4452], ["Ga", 0.0, 0.8333, 0.4452], ["Ga", 1.0, 0.3333, 0.4452], ["N", 0.0, 0.5, 0.4311], ["N", 0.1667, 0.8333, 0.4311], ["N", 0.0, 0.0, 0.4311], ["N", 0.1667, 0.3333, 0.4311], ["N", 0.3333, 0.6667, 0.4311], ["N", 0.3333, 0.1667, 0.4311], ["N", 0.5, 0.5, 0.4311], ["N", 0.6667, 0.8333, 0.4311], ["N", 0.5, 0.0, 0.4311], ["N", 0.6667, 0.3333, 0.4311], ["N", 0.8333, 0.6667, 0.4311], ["N", 0.8333, 0.1667, 0.4311], ["Ga", 0.0, 0.5, 0.3881], ["Ga", 0.1667, 0.8333, 0.3881], ["Ga", 0.0, 0.0, 0.3881], ["Ga", 0.1667, 0.3333, 0.3881], ["Ga", 0.3333, 0.6667, 0.3881], ["Ga", 0.3333, 0.1667, 0.3881], ["Ga", 0.5, 0.5, 0.3881], ["Ga", 0.6667, 0.8333, 0.3881], ["Ga", 0.5, 0.0, 0.3881], ["Ga", 0.6667, 0.3333, 0.3881], ["Ga", 0.8333, 0.6667, 0.3881], ["Ga", 0.8333, 0.1667, 0.3881], ["N", 0.1667, 0.6667, 0.3741], ["N", 0.3333, 1.0, 0.3741], ["N", 0.1667, 0.1667, 0.3741], ["N", 0.3333, 0.5, 0.3741], ["N", 0.5, 0.8333, 0.3741], ["N", 0.5, 0.3333, 0.3741], ["N", 0.6667, 0.6667, 0.3741], ["N", 0.8333, 1.0, 0.3741], ["N", 0.6667, 0.1667, 0.3741], ["N", 0.8333, 0.5, 0.3741], ["N", 0.0, 0.8333, 0.3741], ["N", 1.0, 0.3333, 0.3741], ["H", 0.3333, 1.0, 0.3517], ["H", 0.1667, 0.1667, 0.3517], ["H", 0.3333, 0.5, 0.3517], ["H", 0.5, 0.8333, 0.3517], ["H", 0.6667, 0.6667, 0.3517], ["H", 0.6667, 0.1667, 0.3517], ["H", 0.8333, 0.5, 0.3517], ["H", 0.0, 0.8333, 0.3517], ["H", 1.0, 0.3333, 0.3517], ["Ga", 0.0053, 0.4996, 0.9966], ["Ga", 0.1613, 0.8316, 0.0004], ["Ga", 0.9957, 0.9966, 0.9992], ["Ga", 0.169, 0.3353, 0.9989], ["Ga", 0.334, 0.6659, 0.0007], ["Ga", 0.3285, 0.1597, 0.9987], ["Ga", 0.4979, 0.4989, 0.0006], ["Ga", 0.6683, 0.8337, 0.0028], ["Ga", 0.4922, 0.9958, 0.9997], ["Ga", 0.6617, 0.3298, 0.9999], ["Ga", 0.8346, 0.6625, 0.0009], ["Ga", 0.8296, 0.1641, 0.9995], ["N", 0.1663, 0.6662, 0.0132], ["N", 0.3281, 0.9974, 0.0149], ["N", 0.1642, 0.1646, 0.0127], ["N", 0.334, 0.4998, 0.0147], ["N", 0.5006, 0.8334, 0.0143], ["N", 0.4941, 0.3305, 0.0133], ["N", 0.6658, 0.6627, 0.0143], ["N", 0.8337, 0.0001, 0.0151], ["N", 0.6609, 0.163, 0.0135], ["N", 0.8349, 0.4953, 0.013], ["N", 0.9953, 0.8315, 0.0147], ["N", 0.0003, 0.3324, 0.0127], ["Ga", 0.166, 0.6663, 0.0564], ["Ga", 0.3327, 0.9999, 0.0571], ["Ga", 0.1664, 0.1664, 0.0561], ["Ga", 0.3333, 0.4997, 0.0572], ["Ga", 0.4998, 0.8338, 0.0571], ["Ga", 0.4988, 0.3325, 0.0566], ["Ga", 0.6667, 0.6659, 0.0573], ["Ga", 0.8343, 0.0008, 0.0573], ["Ga", 0.6658, 0.1658, 0.0565], ["Ga", 0.8343, 0.4991, 0.0563], ["Ga", 0.9995, 0.8337, 0.0571], ["Ga", 0.0002, 0.3337, 0.056], ["N", 0.0, 0.5, 0.0711], ["N", 0.1667, 0.8333, 0.0711], ["N", 0.0, 0.0, 0.0711], ["N", 0.1667, 0.3333, 0.0711], ["N", 0.3333, 0.6667, 0.0711], ["N", 0.3333, 0.1667, 0.0711], ["N", 0.5, 0.5, 0.0711], ["N", 0.6667, 0.8333, 0.0711], ["N", 0.5, 0.0, 0.0711], ["N", 0.6667, 0.3333, 0.0711], ["N", 0.8333, 0.6667, 0.0711], ["N", 0.8333, 0.1667, 0.0711], ["Ga", 0.0, 0.5, 0.1141], ["Ga", 0.1667, 0.8333, 0.1141], ["Ga", 0.0, 0.0, 0.1141], ["Ga", 0.1667, 0.3333, 0.1141], ["Ga", 0.3333, 0.6667, 0.1141], ["Ga", 0.3333, 0.1667, 0.1141], ["Ga", 0.5, 0.5, 0.1141], ["Ga", 0.6667, 0.8333, 0.1141], ["Ga", 0.5, 0.0, 0.1141], ["Ga", 0.6667, 0.3333, 0.1141], ["Ga", 0.8333, 0.6667, 0.1141], ["Ga", 0.8333, 0.1667, 0.1141], ["N", 0.1667, 0.6667, 0.1282], ["N", 0.3333, 1.0, 0.1282], ["N", 0.1667, 0.1667, 0.1282], ["N", 0.3333, 0.5, 0.1282], ["N", 0.5, 0.8333, 0.1282], ["N", 0.5, 0.3333, 0.1282], ["N", 0.6667, 0.6667, 0.1282], ["N", 0.8333, 1.0, 0.1282], ["N", 0.6667, 0.1667, 0.1282], ["N", 0.8333, 0.5, 0.1282], ["N", 0.0, 0.8333, 0.1282], ["N", 1.0, 0.3333, 0.1282], ["Ga", 0.1667, 0.6667, 0.1712], ["Ga", 0.3333, 1.0, 0.1712], ["Ga", 0.1667, 0.1667, 0.1712], ["Ga", 0.3333, 0.5, 0.1712], ["Ga", 0.5, 0.8333, 0.1712], ["Ga", 0.5, 0.3333, 0.1712], ["Ga", 0.6667, 0.6667, 0.1712], ["Ga", 0.8333, 1.0, 0.1712], ["Ga", 0.6667, 0.1667, 0.1712], ["Ga", 0.8333, 0.5, 0.1712], ["Ga", 0.0, 0.8333, 0.1712], ["Ga", 1.0, 0.3333, 0.1712], ["N", 0.0, 0.5, 0.1852], ["N", 0.1667, 0.8333, 0.1852], ["N", 0.0, 0.0, 0.1852], ["N", 0.1667, 0.3333, 0.1852], ["N", 0.3333, 0.6667, 0.1852], ["N", 0.3333, 0.1667, 0.1852], ["N", 0.5, 0.5, 0.1852], ["N", 0.6667, 0.8333, 0.1852], ["N", 0.5, 0.0, 0.1852], ["N", 0.6667, 0.3333, 0.1852], ["N", 0.8333, 0.6667, 0.1852], ["N", 0.8333, 0.1667, 0.1852], ["Ga", 0.0, 0.5, 0.2282], ["Ga", 0.1667, 0.8333, 0.2282], ["Ga", 0.0, 0.0, 0.2282], ["Ga", 0.1667, 0.3333, 0.2282], ["Ga", 0.3333, 0.6667, 0.2282], ["Ga", 0.3333, 0.1667, 0.2282], ["Ga", 0.5, 0.5, 0.2282], ["Ga", 0.6667, 0.8333, 0.2282], ["Ga", 0.5, 0.0, 0.2282], ["Ga", 0.6667, 0.3333, 0.2282], ["Ga", 0.8333, 0.6667, 0.2282], ["Ga", 0.8333, 0.1667, 0.2282], ["N", 0.1667, 0.6667, 0.2423], ["N", 0.3333, 1.0, 0.2423], ["N", 0.1667, 0.1667, 0.2423], ["N", 0.3333, 0.5, 0.2423], ["N", 0.5, 0.8333, 0.2423], ["N", 0.5, 0.3333, 0.2423], ["N", 0.6667, 0.6667, 0.2423], ["N", 0.8333, 1.0, 0.2423], ["N", 0.6667, 0.1667, 0.2423], ["N", 0.8333, 0.5, 0.2423], ["N", 0.0, 0.8333, 0.2423], ["N", 1.0, 0.3333, 0.2423], ["H", 0.3333, 1.0, 0.2647], ["H", 0.1667, 0.1667, 0.2647], ["H", 0.3333, 0.5, 0.2647], ["H", 0.5, 0.8333, 0.2647], ["H", 0.6667, 0.6667, 0.2647], ["H", 0.6667, 0.1667, 0.2647], ["H", 0.8333, 0.5, 0.2647], ["H", 0.0, 0.8333, 0.2647], ["H", 1.0, 0.3333, 0.2647], ["O", 0.6324, 0.4293, 0.8144], ["Ho", 0.8573, 0.849, 0.6829], ["O", 0.8118, 0.1376, 0.9602], ["O", 0.5105, 0.132, 0.8302], ["O", 0.9247, 0.9114, 0.7852], ["O", 0.1829, 0.8568, 0.8368], ["O", 0.2119, 0.3584, 0.9592], ["O", 0.5318, 0.3662, 0.7015], ["O", 0.043, 0.479, 0.7263], ["O", 0.1949, 0.1057, 0.7913], ["O", 0.4951, 0.1233, 0.9018], ["O", 0.4291, 0.9493, 0.9614], ["O", 0.6811, 0.6626, 0.7039], ["Al", 0.287, 0.9604, 0.9405], ["Ho", 0.5991, 0.6213, 0.8187], ["Ho", 0.3273, 0.0254, 0.8678], ["O", 0.0115, 0.8159, 0.7131], ["O", 0.8034, 0.1963, 0.7168], ["Ho", 0.7764, 0.0474, 0.7497], ["O", 0.5913, 0.9897, 0.7749], ["O", 0.7404, 0.7273, 0.9113], ["Ho", 0.1535, 0.584, 0.9129], ["O", 0.3844, 0.6348, 0.91], ["O", 0.9744, 0.994, 0.9581], ["Ho", 0.1966, 0.961, 0.6848], ["Ho", 0.2836, 0.3632, 0.8648], ["Al", 0.0696, 0.3715, 0.7526], ["Ho", 0.8024, 0.4626, 0.7843], ["O", 0.8072, 0.6537, 0.657], ["O", 0.5481, 0.5834, 0.8666], ["O", 0.2542, 0.7858, 0.7028], ["Al", 0.9505, 0.3465, 0.8187], ["Al", 0.3559, 0.5011, 0.9383], ["O", 0.6582, 0.3676, 0.6565], ["Al", 0.5481, 0.3529, 0.7401], ["O", 0.29, 0.667, 0.8139], ["O", 0.1944, 0.825, 0.6504], ["Ho", 0.4525, 0.9946, 0.7428], ["O", 0.2438, 0.4784, 0.7685], ["Al", 0.6515, 0.5271, 0.6766], ["O", 0.6352, 0.8197, 0.8331], ["Ho", 0.091, 0.6926, 0.7356], ["O", 0.1073, 0.3618, 0.899], ["Al", 0.634, 0.0862, 0.9028], ["O", 0.7155, 0.494, 0.7464], ["O", 0.3881, 0.5389, 0.7162], ["Ho", 0.4175, 0.2548, 0.8009], ["Al", 0.2556, 0.5013, 0.8067], ["O", 0.3225, 0.1341, 0.9578], ["Ho", 0.7915, 0.7283, 0.7492], ["O", 0.395, 0.2486, 0.8568], ["Ho", 0.4831, 0.289, 0.9274], ["Ho", 0.3007, 0.3363, 0.6927], ["O", 0.9922, 0.1928, 0.7693], ["Ho", 0.0113, 0.1068, 0.8128], ["O", 0.9585, 0.6131, 0.9044], ["O", 0.3489, 0.6832, 0.6561], ["O", 0.3798, 0.4529, 0.818], ["O", 0.905, 0.0507, 0.9105], ["Al", 0.6973, 0.6001, 0.8837], ["O", 0.2884, 0.8198, 0.9181], ["O", 0.3434, 0.3606, 0.9129], ["O", 0.5263, 0.1, 0.6911], ["Ho", 0.9904, 0.3365, 0.6883], ["Al", 0.4261, 0.8128, 0.9375], ["O", 0.9599, 0.4022, 0.7823], ["Al", 0.6798, 0.0855, 0.6906], ["O", 0.3559, 0.1712, 0.6571], ["O", 0.6603, 0.4384, 0.8993], ["O", 0.1116, 0.2822, 0.7204], ["O", 0.1532, 0.3253, 0.6592], ["O", 0.8253, 0.6362, 0.8565], ["Al", 0.5157, 0.2372, 0.6761], ["O", 0.8738, 0.4255, 0.841], ["O", 0.115, 0.3715, 0.8274], ["Ho", 0.823, 0.4243, 0.9322], ["O", 0.5162, 0.5256, 0.957], ["Al", 0.2042, 0.6925, 0.6692], ["O", 0.3525, 0.6566, 0.9605], ["O", 0.0164, 0.5039, 0.9559], ["O", 0.5242, 0.2059, 0.7599], ["O", 0.05, 0.5308, 0.6593], ["Ho", 0.1051, 0.873, 0.7949], ["Al", 0.9503, 0.5851, 0.8645], ["Ho", 0.5121, 0.7193, 0.6893], ["O", 0.4148, 0.8637, 0.8586], ["O", 0.4177, 0.3687, 0.7586], ["Al", 0.8091, 0.995, 0.9436], ["O", 0.6436, 0.3308, 0.9598], ["Al", 0.2549, 0.7444, 0.8424], ["O", 0.8465, 0.1646, 0.8249], ["Ho", 0.5587, 0.7939, 0.8781], ["O", 0.4982, 0.5116, 0.6585], ["O", 0.9466, 0.676, 0.7744], ["Ho", 0.9849, 0.8161, 0.927], ["Ho", 0.6318, 0.3195, 0.8555], ["O", 0.781, 0.2591, 0.902], ["O", 0.5995, 0.9276, 0.7124], ["O", 0.6821, 0.8466, 0.6576], ["Ho", 0.0917, 0.0901, 0.7443], ["O", 0.6835, 0.0348, 0.8707], ["O", 0.5961, 0.9263, 0.9214], ["Ho", 0.6039, 0.9952, 0.8236], ["O", 0.1885, 0.0009, 0.9106], ["O", 0.1328, 0.8426, 0.9608], ["Al", 0.4145, 0.5246, 0.7537], ["O", 0.2573, 0.135, 0.7139], ["Ho", 0.9185, 0.1908, 0.8765], ["Al", 0.6798, 0.6747, 0.9475], ["O", 0.5784, 0.6534, 0.7696], ["O", 0.6911, 0.8282, 0.9618], ["O", 0.0904, 0.1535, 0.8585], ["O", 0.1246, 0.6187, 0.8653], ["O", 0.0408, 0.9831, 0.6571], ["O", 0.2429, 0.876, 0.7612], ["Ho", 0.1281, 0.1807, 0.9268], ["O", 0.8714, 0.9448, 0.7269], ["O", 0.7996, 0.1619, 0.66], ["O", 0.8214, 0.6567, 0.9597]]}, "definitions": "The barrier for holes is the channel's valence edge less the insulator's, and that for electrons is the insulator's conduction edge less the channel's. By our own rule, the glass's valence edge passes over one filled level for every 20 anions, which in oxides usually puts it 0.2 to 0.7 eV under the highest, and with nitrogen can put it further. Its conduction edge passes over up to as many empty levels that are spread over fewer than ten atoms.", "run_times": ["r²SCAN and HSE06 on the channel's crystal in our DFT code (4 atoms): 11 s on 16 vCPUs (Intel Xeon).", "melt, quench and vibrations of the glass with PET-MAD, 6 runs (105 atoms): 2,509 to 5,559 s each on 4 vCPUs (AMD EPYC).", "r²SCAN relaxation of the glass in our DFT code, 6 runs (105 atoms): 148 to 268 s each on 16 vCPUs (AMD EPYC, Intel Xeon).", "levels of the glass in our DFT code, once with HSE06 and twice with dielectric-dependent PBE0, 6 runs (105 atoms): 164 to 646 s each on 16 vCPUs (AMD EPYC, Intel Xeon).", "melt and quench of the insulator on the channel with PET-MAD, 10 runs (287 atoms): 1,121 to 1,244 s each on 16 vCPUs (AMD EPYC).", "r²SCAN relaxation of the stack in our DFT code, 10 runs (377 atoms): 334 to 867 s each on 16 vCPUs (AMD EPYC, Intel Xeon)."]}